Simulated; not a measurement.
{"formula": "K3La2AcSe6", "space_group": "C2/m", "property": "orbital make-up of the electronic states", "method": {"name": "r²SCAN+rVV10, with Löwdin's projections of the states", "program": "our DFT code", "known_error": "In our tests on 61 crystals, our DFT code and VASP agreed within 0.05 eV on a centre and 1 point on a share nine times in ten, but another choice of orbitals often changes a share by 10 to 60% of itself, and typically moves a centre by 0.1 eV, or by 0.3 for an early metal's d and 0.7 for a metal's p."}, "notes": ["Our DFT code projects the states on free atoms' orbitals, made orthogonal by Löwdin's method, and our own script averages over energy, so counts and shares are approximate.", "A shell's centre is the mean energy of the middle 80% of its filled states, over all its element's atoms, and its marks are the means around their 10% and 90% points. Its count includes its share of the bonds, so a formally empty shell has one too.", "Energies are from the valence-band top, and states are counted down to −12 eV, or −17 for K 3p, La 5d, Ac 6d and Se 4p. A shell may have gaps between its marks, so its centre is a mean and needn't be a level. Weight in a distant band can pull a mark far out, and the centre too.", "The shares of the highest filled and the lowest empty state are means over any states that are degenerate with them. Those within 0.3 eV can differ, since a flatter band nearby can outweigh that state.", "The rest of the states lies in shells that aren't named, such as most elements' outer s, or in no orbital, as between the atoms. Most metals' empty p shells aren't projected on, so their neighbours' counts and shares take in part of that weight.", "The d shells of La and Ac are wide enough to take in part of the neighbours' states, so their weight in the filled states can be too high.", "The f shell of La is empty in the free atom, so its count is mixed in from other states, and its weight in the filled states depends much on the projection.", "The f shell of Ac is empty in the free atom, so its count is mixed in from other states, and its weight in the filled states depends much on the projection.", "r²SCAN puts the empty f levels of La too low, so their share of the lowest empty states can be too high.", "These states are calculated without spin–orbit coupling, which would split Se 4p.", "The remaining notes are on the crystal's structure and ground state.", "The gap in r²SCAN+rVV10 is typically 20 to 30% too narrow, by our tests.", "With spin–orbit coupling a gap in r²SCAN+rVV10 is usually too narrow, so it needn't be nearer the real one than the gap without."], "structure": {"cell": {"a": 7.728, "b": 13.386, "c": 7.975, "beta": 108.86}, "sites": [["K", "2a", 0, 0, 0], ["K", "4g", 0, 0.3341, 0], ["La", "4h", 0, 0.1668, 0.5], ["Ac", "2d", 0, 0.5, 0.5], ["Se", "4i", 0.232, 0, 0.718], ["Se", "8j", 0.243, 0.3297, 0.7179]], "relaxed_in": "r²SCAN+rVV10", "starting_structure": "a calculated one from the Alexandria database"}, "values": {"filled_shells": {"K 3p": {"electrons_per_atom": 6.0, "centre_eV": -12.71, "lower_mark_eV": -12.8, "upper_mark_eV": -12.6}, "La 5d": {"electrons_per_atom": 1.7, "centre_eV": null, "lower_mark_eV": null, "upper_mark_eV": -0.7}, "La 4f": {"electrons_per_atom": 0.2, "centre_eV": -0.54, "lower_mark_eV": -2.9, "upper_mark_eV": -0.2}, "Ac 6d": {"electrons_per_atom": 1.8, "centre_eV": null, "lower_mark_eV": null, "upper_mark_eV": -0.7}, "Ac 5f": {"electrons_per_atom": 0.5, "centre_eV": -1.72, "lower_mark_eV": -10.4, "upper_mark_eV": -0.2}, "Se 4p": {"electrons_per_atom": 4.9, "centre_eV": -0.98, "lower_mark_eV": -1.9, "upper_mark_eV": -0.3}}, "shares_within_0.3_eV_of_the_valence_band_top_percent": {"Se 4p": 90, "La 4f": 3, "Ac 5f": 2, "La 5d": 1, "Ac 6d": 1, "the rest": 3}, "shares_within_0.3_eV_of_the_conduction_band_bottom_percent": {"La 5d": 51, "Ac 6d": 23, "Se 4p": 8, "La 4f": 3, "Ac 5f": 1, "the rest": 14}, "shares_of_the_highest_filled_state_percent": {"Se 4p": 89, "La 4f": 5, "Ac 5f": 4, "the rest": 2}, "shares_of_the_lowest_empty_state_percent": {"La 5d": 54, "Ac 6d": 24, "Se 4p": 7, "the rest": 15}}, "ground_state": {"method": "r²SCAN+rVV10", "program": "our DFT code", "energy_above_hull_meV_per_atom": 2, "magnetic_order": "none"}, "notes_on_the_results": {"notes": ["Part of La 5d lies far down, among the s bands, which pull its lower mark down to −9.9 eV, and can pull its centre too, which comes out at −2.07 eV, so neither is given as a value.", "Part of Ac 6d lies far down, among the s bands, which pull its lower mark down to −11.1 eV, and can pull its centre too, which comes out at −2.65 eV, so neither is given as a value.", "The highest energy at which K 3p holds most of the states is −12.60 eV, and the next band begins 1.15 eV above that."]}, "run_times": {"this_property": ["Our DFT code, r²SCAN+rVV10 single point with density of states (12 atoms, 4×4×4 k-mesh, 648-point k-mesh for the density of states): 47 s on 16 vCPUs (AMD EPYC)."]}}